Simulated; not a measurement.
{"formula": "MgNiSi", "space_group": "P4/nmm", "property": "relaxed structure and formation energy", "method": {"name": "r²SCAN", "program": "dft", "known_error": "On alloys and other crystals with few anions or none in our tests, it missed measured formation enthalpies by 0.05 eV per atom and volumes by 1.5% on average. Its competing phases and elements may have used any of our builds. Put on one zero, their energies agreed within 0.13 meV per atom in nine of ten, but about one magnetic run in fifty ended in another state."}, "notes": ["A learned potential took the relaxation's first steps, and DFT finished it. No distortion of lower symmetry was looked for, except any that an order of spins or orbitals brings, so the crystal may be unstable against one.", "The hull is built from a list of measured and predicted phases of these elements, in the same method. Most of those were relaxed by a learned potential and then loosely by DFT, which in a few left the potential's cell as it was.", "In our tests the cohesive energies of 22 transition metals missed by 0.4 eV per atom on average, and a compound carries its elements' errors in proportion.", "The states at the Fermi level are averaged over about 0.1 eV.", "The formation energy is relative to hcp Mg, ferromagnetic fcc Ni and diamond Si."], "structure": {"origin_choice": 2, "cell": {"a": 3.854, "c": 6.007}, "sites": [["Mg", "2c", 0.25, 0.25, 0.3272], ["Ni", "2a", 0.75, 0.25, 0], ["Si", "2c", 0.25, 0.25, 0.7875]], "relaxed_in": "r²SCAN", "before_relaxation": {"source": "a calculated one from the Alexandria database", "space_group": "P4/nmm", "origin_choice": 2, "cell": {"a": 3.897, "c": 6.003}, "sites": [["Mg", "2c", 0.25, 0.25, 0.328], ["Ni", "2a", 0.75, 0.25, 0], ["Si", "2c", 0.25, 0.25, 0.7867]]}}, "values": {"formation_energy_eV_per_atom": -0.385, "energy_above_hull_meV_per_atom": 45, "cohesive_energy_eV_per_atom": 4.06, "band_gap_eV": 0.0, "states_at_fermi_level_per_eV_per_atom": 0.49, "unenhanced_sommerfeld_coefficient_mJ_per_K2_per_mol_of_atoms": 1.16, "density_g_per_cm3": 4.13, "volume_Å3_per_atom": 14.87, "magnetic_order": "none", "dimensions_of_bonding": 3, "is_polar": false, "nearest_neighbours_Å": {"Ni–Si": 2.31, "Mg–Ni": 2.75}, "neighbours": {"Mg": "4 Ni at 2.75 Å, 5 Si (1 at 2.77 and 4 at 2.81 Å) and 4 Mg at 3.43 Å [1 more Si at 3.24 Å]", "Ni": "4 Si at 2.31 Å, 4 Ni at 2.73 Å and 4 Mg at 2.75 Å", "Si": "4 Ni at 2.31 Å and 5 Mg (1 at 2.77 and 4 at 2.81 Å) [1 more Mg at 3.24 Å]"}, "shortest_distances_of_other_pairs_Å": {"Si–Si": 3.73}, "lowest_mixture_of_other_formulas": [{"formula": "Mg3Ni2Si2", "space_group": "Pbcm", "share_of_atoms": 0.778, "formation_energy_eV_per_atom": -0.386, "structure_is_from": "Alexandria"}, {"formula": "NiSi", "space_group": "Pnma", "share_of_atoms": 0.222, "formation_energy_eV_per_atom": -0.475, "structure_is_from": "the Materials Project"}], "energy_above_that_mixture_meV_per_atom": 21}, "notes_on_the_results": {"notes": ["The crystal lies 45 meV per atom above another structure of this formula, one built by analogy with a form of MgNiGe, in space group Pnma. That structure has a formation energy of −0.431 eV per atom and 14.1 Å³ per atom, and is listed with 12 atoms in its primitive cell. On its own mesh of k-points, that structure's gap is zero in r²SCAN.", "No lower state came from starting with parallel or opposed spins."]}, "run_times": {"relaxation_and_ground_state": ["The learned potential PET-OMat, first guess at the structure, which DFT may not use (6 atoms): 9 s on 4 vCPUs (AMD EPYC).", "r²SCAN single point, 13 runs: from 6 s (6 atoms, 384 k-points, light settings) to 26 s (6 atoms, 384 k-points, spin-polarised, light settings) on 4 vCPUs (Intel Xeon), summing to 2.6 min.", "r²SCAN single point (12 atoms, 250 k-points, spin-polarised, light settings): 10 s on 16 vCPUs (AMD EPYC).", "r²SCAN relaxation (6 atoms, 392 k-points, 6 steps): 18 s on 4 vCPUs (Intel Xeon).", "r²SCAN relaxation (6 atoms, 972 k-points, 6 steps): 7 s on 16 vCPUs (AMD EPYC).", "r²SCAN single point with band energies (6 atoms, 490 k-points, bands at 233 k-points): 17 s on 4 vCPUs (Intel Xeon).", "Together these used 18 vCPU-minutes."]}}